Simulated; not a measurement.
{"formula": "Cs3RbAg2P2", "space_group": "Pm", "property": "Bader charges", "method": {"name": "r²SCAN+rVV10, with Bader's analysis of the density", "program": "our DFT code", "known_error": "In our tests on over 100 crystals, our DFT code's and VASP's mean charges of an element differed by 0.01 e in the median, and by about 0.3 e at most, in perchlorates, where our DFT code's match a calculation with all the electrons."}, "notes": ["A Bader charge is not an oxidation state: in a salt it's usually smaller, and in an alloy it also counts how the atoms share the space.", "Our own script averages the atoms' charges, and gives any maximum of the density on a bond between two like atoms of a non-metal or metalloid to those atoms.", "The remaining notes are on the crystal's structure and ground state.", "The gap in r²SCAN+rVV10 is typically 20 to 30% too narrow, by our tests."], "values": {"mean_charges_e": {"Cs": 0.69, "Rb": 0.74, "Ag": -0.2, "P": -1.21}, "mean_basin_volumes_Å3": {"Cs": 36.3, "Rb": 28.8, "Ag": 28.1, "P": 35.1}}, "structure": {"cell": {"a": 6.559, "b": 6.195, "c": 6.805, "beta": 107.27}, "sites": [["Cs", "1a", 0, 0, 0], ["Cs", "1a", 0.3512, 0, 0.6648], ["Cs", "1b", 0.0769, 0.5, 0.3678], ["Rb", "1b", 0.7322, 0.5, 0.6996], ["Ag", "2c", 0.5405, 0.2493, 0.1881], ["P", "1a", 0.7745, 0, 0.4308], ["P", "1b", 0.316, 0.5, 0.9397]], "relaxed_in": "r²SCAN+rVV10", "starting_structure": "a calculated one from the Open Quantum Materials Database"}, "ground_state": {"method": "r²SCAN+rVV10", "program": "our DFT code", "energy_above_hull_meV_per_atom": 5, "magnetic_order": "none"}, "run_times": {"this_property": ["Our DFT code, r²SCAN+rVV10 single point with Bader charges (8 atoms, 150 k-points): 23 s on 4 vCPUs (AMD EPYC)."]}}